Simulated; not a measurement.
{"title": "The residual resistivity of TiAl (L10) with vacancies on sites of Ti, 11.8 for each 100 of all its sites, which is 24% of its Ti sites", "composition, at.%": {"Ti": 43.3, "Al": 56.7}, "the perfect crystal": "TiAl (L10), P4/mmm (123)", "series": ["The residual resistivity of TiAl (L10) with vacancies on sites of Ti", "The residual resistivity of TiAl (L10) with defects, about 12 for each 100 of all the crystal's sites", "The residual resistivity of aluminides with vacancies on sites of the other element, about 12 for each 100 of all the crystal's sites"], "method": "The Kubo–Greenwood formula, summed by our own script on the levels and velocities of plane-wave PAW DFT in VASP 6.6.1, in r²SCAN, PBEsol and LDA, all on structures that PBEsol relaxed at 400 eV on 2×2×2 k-points. Each method has one self-consistent run on each cell, on 8 other inequivalent k-points, at 400 eV, with a Gaussian smearing of 0.1 eV and the PBE PAW datasets Al and Ti_pv. The runs have no spin, and no moments were tried. A periodic cell conducts perfectly by itself, so each one's conductivity, as a mean over directions, was summed with an added scattering rate η of 0.1 to 0.5 eV (a Lorentzian's half width), and fitted to 1/(ρ + aη) + cη. The result is the cells' mean ρ, and the extrapolation is our own. The atoms are at rest, so it leaves out phonons, as well as grain boundaries, surfaces, spin–orbit coupling and localisation beyond the cell.", "structures found by": "Three supercells of different shapes each had 102 Ti and 102 Al sites. In each, 24 random Ti atoms were taken out. Each cell was shaken and relaxed on the learned potential PET-MAD, and PBEsol then relaxed its atoms and its cell. The disorder is frozen in, and wasn't annealed. We didn't calculate whether the crystal would hold so much, or would hold it in this form, so a real film may instead have other defects, clusters or a second phase.", "our tests": "We compared about 680 of our results with about 3 defects for each 100 sites, in PBEsol, with the dilute limit by another method and program, which they needn't match exactly. In hosts with ample carriers, about 530 defects with no spin gave a median of 0.99 times that limit, with four fifths between 0.78 and 1.22 times, and all between 0.3 and 2.5. Another 70 weak scatterers, whose limit is under 5 µΩ·cm, gave 0.8 to 2.3 times, and 34 that were run with spin 0.2 to 1.9. In semimetals and other hosts with few carriers, 46 gave 0.1 to 3.3 times. That leaves out the cases that we call unresolved and ten whose guests lay in another place, and no larger amount was compared. The functionals share these errors, so their spread is no bound on them.", "lab check": "This method narrowly passed its lab check on crystals. r²SCAN (or PBEsol, for three with moments) was off by a factor of 1.32 on average, where our limit for passing is 1.35, against the measured residual resistivities of 21 crystals with 2 to 26% of vacancies or solutes. It gave 0.6 to 1.3 times the measured value, but 3.5 times for one nitride whose perfect crystal is unstable. It put in the right order all ten pairs that differ only in amount, and whose measured values differ by over 20%. None had interstitials or exchanged atoms, and none was of NiAl, TiN, Ru, Mo, Rh or Ir.", "doubts": ["These cells have no spin, though r²SCAN gives their host or guest moments in some of our other runs. So r²SCAN's value may not be for its own lowest state.", "Some of these results are doubtful; see the notes after them."], "results": {"r²SCAN": {"the residual resistivity, in µΩ·cm": 208, "the same from each cell alone, µΩ·cm": [217, 234, 173], "the same from η of 0.2 to 0.6 eV, µΩ·cm": 209, "the same for the perfect crystal, which should give zero, µΩ·cm": 2.1, "states at the Fermi level, per eV and atom": 0.69, "the perfect crystal's states there": 0.75}, "PBEsol": {"the residual resistivity, in µΩ·cm": 200, "the same from each cell alone, µΩ·cm": [209, 224, 166], "the same from η of 0.2 to 0.6 eV, µΩ·cm": 200, "the same for the perfect crystal, which should give zero, µΩ·cm": 2.7, "states at the Fermi level, per eV and atom": 0.79, "the perfect crystal's states there": 0.89}, "LDA": {"the residual resistivity, in µΩ·cm": 201, "the same from each cell alone, µΩ·cm": [211, 225, 166], "the same from η of 0.2 to 0.6 eV, µΩ·cm": 201, "the same for the perfect crystal, which should give zero, µΩ·cm": 2.8, "states at the Fermi level, per eV and atom": 0.8, "the perfect crystal's states there": 0.91}}, "the methods' range, as % of their mean": 4, "the resistivity over the number of defects for each 100 of all the sites, µΩ·cm": {"r²SCAN": 18, "PBEsol": 17, "LDA": 17}, "the relaxed cells, in PBEsol": {"density, g/cm³": 3.57, "the perfect crystal's density, g/cm³": 3.94, "swelling over the perfect crystal with as many sites, % by volume (unsure by 0.5 points or more)": -6.2, "the largest principal strain of any cell against the perfect crystal, at equal volumes, % (unsure by up to 2 points)": 23.9, "rms move of the atoms from their sites, Å": 0.4, "shortest and typical distance from an atom of the first element to the nearest of the second, Å": {"Ti–Ti": [2.54, 2.82], "Ti–Al": [2.48, 2.67], "Al–Al": [2.62, 2.73]}}, "the first cell": {"vectors, Å": [[0.067, 12.356, -6.232], [-15.135, -3.196, -3.143], [-6.021, 9.344, 9.5]], "atoms, Å": [["Al", -18.28, 2.92, 2.98], ["Al", -3.39, 9.7, 3.11], ["Al", -18.31, 6.22, 3.23], ["Al", -18.28, 6.2, 6.11], ["Al", -18.22, 9.33, 0.16], ["Al", -18.29, 9.45, 2.86], ["Al", -3.33, 15.74, -0.25], ["Al", -18.06, 12.3, 0.39], ["Al", -18.14, 12.33, 3.04], ["Al", -18.05, 15.33, 0.23], ["Al", -14.95, 0.13, -2.84], ["Al", -15.04, 0.11, -0.18], ["Al", -15.13, 2.93, -2.85], ["Al", -15.04, 2.99, 0.07], ["Al", -15.21, 3.12, 3.1], ["Al", -15.39, 6.31, -6.31], ["Al", -15.17, 6.25, -3.15], ["Al", -14.84, 5.92, 0.44], ["Al", -15.07, 6.0, 3.14], ["Al", -15.02, 6.4, 6.23], ["Al", -15.54, 9.06, -6.61], ["Al", -15.07, 9.3, -2.85], ["Al", -15.42, 9.59, 0.16], ["Al", -15.52, 9.7, 2.86], ["Al", -15.09, 9.08, 6.48], ["Al", -14.83, 12.08, -2.82], ["Al", -15.26, 12.25, 0.16], ["Al", -15.37, 12.48, 2.96], ["Al", -15.37, 15.02, 0.37], ["Al", -15.25, 15.43, 3.28], ["Al", -12.22, 0.01, -2.93], ["Al", -12.2, 0.17, -0.24], ["Al", -12.39, 2.87, -2.88], ["Al", -12.27, 2.91, -0.21], ["Al", -11.63, 14.97, -2.69], ["Al", -11.89, 6.09, -6.17], ["Al", -12.01, 6.44, -3.41], ["Al", -11.97, 6.18, 0.36], ["Al", -12.27, 6.4, 3.21], ["Al", -12.22, 6.39, 6.33], ["Al", -11.69, 8.9, -5.85], ["Al", -12.0, 9.21, -3.17], ["Al", -11.5, 9.32, 0.5], ["Al", -11.74, 9.27, 3.21], ["Al", -11.96, 9.33, 6.05], ["Al", -11.9, 12.27, -2.77], ["Al", -11.58, 12.23, 0.01], ["Al", -11.63, 11.99, 3.37], ["Al", -11.68, 15.4, 0.13], ["Al", -11.82, 15.71, 2.87], ["Al", -8.99, -0.21, -0.28], ["Al", -8.69, 3.46, -2.91], ["Al", -8.92, 3.33, -0.21], ["Al", -8.84, 15.27, -2.82], ["Al", -9.0, 6.15, -3.23], ["Al", -8.79, 6.01, -0.23], ["Al", -8.5, 5.63, 3.74], ["Al", -8.89, 18.19, 0.24], ["Al", -8.92, 9.24, -6.33], ["Al", -9.32, 8.87, -3.6], ["Al", -8.82, 9.09, 0.42], ["Al", -8.96, 9.42, 3.13], ["Al", -8.98, 9.73, 5.94], ["Al", -9.08, 12.6, -2.96], ["Al", -8.86, 11.82, 0.51], ["Al", -8.84, 12.05, 3.39], ["Al", -9.12, 12.45, 6.32], ["Al", -8.94, 15.52, -0.01], ["Al", -9.19, 15.83, 2.87], ["Al", -8.95, 18.63, 3.15], ["Al", -6.29, 11.97, -6.57], ["Al", -5.86, 3.05, -3.24], ["Al", -6.13, 3.35, -0.44], ["Al", -6.02, 15.26, -2.86], ["Al", -6.05, 5.95, -2.89], ["Al", -6.05, 6.16, -0.11], ["Al", -5.88, 5.74, 3.51], ["Al", -5.98, 18.32, -0.09], ["Al", -12.03, 18.53, 2.83], ["Al", -5.95, 9.37, -3.11], ["Al", -6.04, 9.25, 0.28], ["Al", -6.12, 9.58, 3.02], ["Al", -6.04, 9.75, 6.04], ["Al", -5.92, 12.46, -3.23], ["Al", -5.98, 11.86, 0.73], ["Al", -5.94, 12.44, 3.4], ["Al", -6.06, 12.51, 6.05], ["Al", -6.09, 15.65, -0.16], ["Al", -5.73, 15.26, 3.6], ["Al", -6.23, 18.98, 3.52], ["Al", -2.72, 12.16, -6.06], ["Al", -3.31, 3.41, -0.38], ["Al", -3.21, 15.46, -2.89], ["Al", -3.21, 5.93, -2.79], ["Al", -3.04, 6.05, 0.08], ["Al", -3.01, 5.82, 3.27], ["Al", -2.96, 9.56, -3.26], ["Al", -3.15, 9.41, 0.35], ["Al", -3.11, 12.41, -3.33], ["Al", -3.17, 12.05, 0.63], ["Al", 0.0, 12.36, -6.18], ["Al", -5.97, 15.41, 6.28], ["Ti", -16.56, 16.85, -1.39], ["Ti", -16.65, 7.61, 1.66], ["Ti", -16.74, 7.92, 4.63], ["Ti", -10.79, 10.58, -7.77], ["Ti", -16.72, 10.87, 4.9], ["Ti", -16.72, 13.77, -1.61], ["Ti", -10.64, 4.29, -4.49], ["Ti", -16.53, 17.11, 1.52], ["Ti", -13.4, 13.8, -4.45], ["Ti", -13.63, 4.83, -1.56], ["Ti", -13.14, 4.26, 1.89], ["Ti", -13.48, 16.85, -1.42], ["Ti", -13.89, 7.91, -4.84], ["Ti", -13.44, 7.7, -1.37], ["Ti", -13.67, 8.04, 1.54], ["Ti", -13.88, 8.14, 4.38], ["Ti", -13.53, 10.78, -4.77], ["Ti", -13.3, 10.56, -1.13], ["Ti", -13.43, 10.89, 1.72], ["Ti", -13.82, 10.96, 4.72], ["Ti", -7.45, 1.47, -1.78], ["Ti", -13.62, 13.91, -1.28], ["Ti", -13.29, 13.74, 1.66], ["Ti", -13.39, 13.94, 4.5], ["Ti", -13.74, 16.79, 1.42], ["Ti", -7.25, 7.64, -4.8], ["Ti", -10.33, 1.67, -1.71], ["Ti", -10.51, 1.64, 1.34], ["Ti", -10.83, 4.75, -1.6], ["Ti", -10.74, 4.78, 4.56], ["Ti", -10.49, 7.72, -1.38], ["Ti", -10.01, 7.18, 2.04], ["Ti", -10.25, 7.55, 4.79], ["Ti", -10.33, 7.95, 7.7], ["Ti", -10.52, 11.04, -4.71], ["Ti", -10.03, 10.5, -1.61], ["Ti", -4.54, 1.33, -1.42], ["Ti", -10.3, 13.71, 1.78], ["Ti", -10.53, 14.12, 4.59], ["Ti", -4.44, 7.69, -4.58], ["Ti", -7.55, 1.57, 1.33], ["Ti", -7.45, 4.57, 1.62], ["Ti", -7.59, 7.98, -1.68], ["Ti", -7.37, 7.81, 4.66], ["Ti", -7.51, 7.86, 7.57], ["Ti", -7.62, 10.77, -4.49], ["Ti", -7.57, 11.0, 8.01], ["Ti", -7.29, 13.41, -1.12], ["Ti", -7.49, 13.97, 1.71], ["Ti", -7.83, 14.15, 4.64], ["Ti", -1.26, 4.55, -1.52], ["Ti", -7.07, 16.99, 1.98], ["Ti", -7.62, 16.95, 4.88], ["Ti", -4.71, 4.41, 1.54], ["Ti", -4.49, 7.93, -1.46], ["Ti", -4.57, 7.49, 1.88], ["Ti", -4.63, 7.87, 4.69], ["Ti", -19.84, 4.5, 4.64], ["Ti", -4.72, 10.76, -4.94], ["Ti", -4.59, 10.9, -1.48], ["Ti", -19.78, 7.97, 4.77], ["Ti", -4.44, 13.55, -1.17], ["Ti", -4.62, 14.14, 1.56], ["Ti", -13.61, 1.44, -4.74], ["Ti", -4.47, 17.02, 1.84], ["Ti", -19.78, 14.1, 1.74], ["Ti", -13.39, 7.73, -7.69], ["Ti", -1.77, 1.96, 1.39], ["Ti", -16.33, 13.55, -4.5], ["Ti", -1.58, 7.75, -1.51], ["Ti", -16.7, 4.63, -1.38], ["Ti", -16.9, 4.64, 1.44], ["Ti", -16.84, 7.85, -4.47], ["Ti", -16.34, 7.5, -1.13], ["Ti", -16.59, 10.69, -4.72], ["Ti", -16.96, 10.99, -1.72], ["Ti", -13.55, 10.51, -7.59], ["Ti", -13.65, 4.55, -4.7]]}, "notes_on_the_results": {"doubts": ["In the relaxation up to 20% of a cell's atoms on sites moved by over 0.6 Å, so the lattice has partly rebuilt itself, and the name says only how it began.", "A cell changed its shape by 24%, which a film's surroundings might not allow.", "A relaxation stopped early, with forces of up to 0.11 eV/Å and pressures of up to 0.0 GPa."]}, "run_times": ["relaxations with the learned potential PET-MAD, and not DFT, 4 runs (180 to 204 atoms): 42 to 106 s each on 4 vCPUs (AMD EPYC).", "PBEsol relaxation, in VASP, 8 runs (180 to 204 atoms): 666 to 6,881 s each on 32 vCPUs (AMD EPYC, Intel Xeon).", "r²SCAN single point with optical matrix elements, in VASP, 6 runs (180 to 204 atoms): 1,971 to 4,322 s each on 32 vCPUs (AMD EPYC, Intel Xeon).", "PBEsol single point with optical matrix elements, in VASP, 6 runs (180 to 204 atoms): 1,374 to 2,614 s each on 32 vCPUs (AMD EPYC, Intel Xeon).", "LDA single point with optical matrix elements, in VASP, 6 runs (180 to 204 atoms): 1,421 to 3,550 s each on 32 vCPUs (AMD EPYC, Intel Xeon)."]}